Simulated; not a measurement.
{"material": "amorphous Hf₆₉Al₃₁ oxide", "family": "amorphous high-κ oxides", "design": {"base": "Hf", "second": "Al", "second_percent": 31, "third": null, "third_percent": 0, "fourth": null, "fourth_percent": 0, "nitrogen": 0}, "nominal_atomic_percent": {"Al": 10.9, "Hf": 24.25, "O": 64.85}, "method": "One cell of this glass, which learned potentials quenched from the melt and DFT then relaxed. One cell's values scatter about the glass's. Springs kept the hot anions from pairing. So fast a quench leaves more disorder than a real glass has, and the composition may really crystallise or unmix. VASP then calculated the cells in r²SCAN+rVV10 at one k-point, without spin. A cell counts as relaxed if no force is over 0.15 eV/Å. A learned potential proposes how the ions follow a strain or a field, and directions in which it slides are pinned. That can leave one cell's modulus a fifth too high. The moduli are Voigt's averages, an upper bound. Neighbours are counted within 1.32 times the cation's usual distance to its three nearest anions, and their means are over the cations. The mean bond length averages each kind of bond's median. The formation energy is from the elements' crystals and molecules, whose runs had their own cutoff and k-meshes, with no correction. The electrons' responses are plain r²SCAN's. The spectrum is of independent electrons on a finer mesh, with the empty bands raised by HSE06's shift. Tauc's line is fitted where α is 30,000 to 200,000 per cm, and no gap is given where it ends well below the cells' lowest transitions. The index is at 633 nm, from ε∞ in a finite field, with that spectrum's dispersion.", "check_against_measurements": {"summary": "Against measurements on dense films and bulk glasses of oxides and oxynitrides, this method's mean error, and its root-mean-square error in a change, were: density 1% low and 5% (45 cases); Young's modulus 18% low and 21% (29 cases); index 1% high and 3% (34 cases); dielectric constant κ 3% low and 37% (76 cases); Tauc gap 13% low and 23% (31 cases, and 1 with no value). Over amorphous materials of all sorts, they were 1% high and 2% for 50 bond lengths, and 1% high and 13% for 53 coordination numbers. No formation energy or thermal conductivity was compared.", "properties": {"density": {"bar": "met", "least_change_taken_as_resolved": "12%"}, "Young's modulus": {"bar": "missed, with an error in a change of 21% (23% among films), against a bar of 11% and 64% for predicting no change", "least_change_taken_as_resolved": "26%"}, "refractive index": {"bar": "missed, with an error in a change of 4.1% among films, against a bar of 3.5% and 19% for predicting no change", "least_change_taken_as_resolved": "7%"}, "dielectric constant κ": {"bar": "missed, with an error in a change of 37% (45% among films), against a bar of 15% and 90% for predicting no change", "least_change_taken_as_resolved": "57%"}, "Tauc gap": {"bar": "missed, with an error in a change of 23%, against a bar of 9% and 39% for predicting no change", "least_change_taken_as_resolved": "26%"}, "mean bond length": {"bar": "missed, with an error in a change of 2.7% among films, against a bar of 2% and 22% for predicting no change", "least_change_taken_as_resolved": "4%"}, "mean coordination number": {"bar": "missed, with an error in a change of 13% (15% among films), against a bar of 10% and 69% for predicting no change", "least_change_taken_as_resolved": "17%"}}}, "atoms_in_the_cell": {"Al": 10, "Hf": 24, "O": 63}, "density_g_per_cm3": 8.066, "youngs_modulus_gpa": 161.406, "mean_coordination": 6.029, "mean_bond_length_angstrom": 2.048, "formation_energy_ev_per_atom": -3.603, "bulk_modulus_gpa": 141.902, "shear_modulus_gpa": 61.585, "failures": [], "structure_from_the_learned_potential": {"cubic_cell_side_angstrom": 10.471, "positions_angstrom": {"Al": [[8.759, 8.292, 4.086], [9.584, 2.715, 5.807], [0.751, 2.624, 10.287], [6.008, 7.025, 2.718], [3.409, 3.36, 9.95], [6.625, 2.734, 6.557], [0.141, 7.054, 2.573], [1.599, 0.803, 4.764], [2.063, 8.242, 1.161], [2.11, 4.447, 2.021]], "Hf": [[6.719, 2.692, 1.414], [3.325, 1.532, 2.158], [8.894, 5.185, 7.681], [0.575, 8.193, 6.186], [3.066, 8.496, 4.048], [5.939, 5.694, 9.712], [5.028, 3.774, 4.185], [3.556, 8.013, 8.081], [8.542, 1.807, 8.754], [8.238, 9.664, 1.151], [5.91, 10.464, 3.307], [1.538, 5.773, 9.782], [7.666, 10.256, 6.118], [0.928, 5.426, 5.104], [1.593, 2.375, 7.401], [3.818, 4.824, 7.033], [8.08, 4.999, 3.903], [4.885, 8.612, 0.498], [7.434, 8.495, 8.761], [6.038, 6.931, 5.712], [0.148, 9.787, 9.482], [9.174, 4.661, 0.764], [5.175, 1.053, 9.638], [4.38, 0.442, 6.771]], "O": [[2.068, 4.076, 6.213], [8.272, 3.536, 2.358], [9.28, 0.48, 0.056], [5.358, 2.032, 2.961], [7.562, 6.412, 8.69], [3.665, 8.142, 2.025], [7.322, 0.82, 2.007], [9.471, 2.939, 10.091], [7.645, 5.721, 6.011], [1.663, 1.363, 3.157], [1.384, 5.539, 3.17], [10.383, 6.236, 6.786], [1.261, 8.77, 7.982], [5.041, 7.725, 4.117], [8.219, 1.74, 6.286], [10.027, 3.353, 7.41], [6.731, 8.561, 6.802], [1.453, 8.251, 2.863], [5.832, 0.482, 5.321], [2.771, 1.319, 6.038], [3.862, 9.025, 6.273], [2.97, 4.898, 0.513], [0.394, 1.587, 5.768], [10.095, 7.018, 4.381], [1.375, 9.687, 0.436], [5.667, 6.662, 0.984], [4.793, 2.685, 0.462], [4.485, 0.147, 0.929], [9.261, 8.984, 5.74], [0.564, 1.293, 8.835], [4.566, 4.443, 8.915], [9.028, 8.448, 10.01], [6.347, 8.788, 2.065], [9.97, 5.492, 9.454], [4.869, 6.554, 7.311], [4.538, 5.417, 5.216], [4.236, 9.936, 8.648], [7.173, 4.482, 0.238], [7.428, 7.052, 3.91], [0.638, 3.992, 1.088], [6.085, 5.116, 3.076], [3.844, 10.36, 3.552], [3.572, 1.992, 8.508], [1.506, 9.571, 5.058], [0.883, 6.893, 0.858], [4.873, 3.119, 6.251], [7.015, 1.866, 10.049], [5.476, 7.732, 9.21], [2.141, 7.058, 5.413], [6.622, 9.73, 10.131], [9.335, 8.561, 2.416], [6.177, 1.173, 7.695], [6.962, 3.439, 4.867], [2.318, 2.149, 0.513], [3.313, 3.524, 2.958], [7.509, 3.589, 7.879], [2.503, 6.182, 8.069], [9.751, 4.126, 4.802], [1.738, 3.716, 9.062], [7.635, 9.734, 4.157], [9.193, 5.897, 2.299], [8.569, 10.208, 8.057], [3.042, 7.777, 10.083]]}}, "structure_relaxed_by_dft": {"cubic_cell_side_angstrom": 10.461, "positions_angstrom": {"Al": [[8.754, 8.284, 4.086], [9.559, 2.706, 5.792], [0.738, 2.619, 10.278], [6.003, 7.024, 2.711], [3.397, 3.355, 9.939], [6.612, 2.724, 6.543], [0.137, 7.049, 2.567], [1.585, 0.796, 4.759], [2.07, 8.227, 1.161], [2.102, 4.446, 2.014]], "Hf": [[6.708, 2.7, 1.416], [3.322, 1.53, 2.154], [8.887, 5.169, 7.665], [0.581, 8.176, 6.186], [3.064, 8.481, 4.049], [5.935, 5.693, 9.678], [5.022, 3.777, 4.176], [3.588, 7.996, 8.073], [8.527, 1.798, 8.75], [8.231, 9.675, 1.159], [5.903, 10.46, 3.309], [1.532, 5.774, 9.759], [7.666, 10.237, 6.113], [0.93, 5.409, 5.098], [1.577, 2.37, 7.386], [3.82, 4.81, 7.031], [8.083, 5.002, 3.891], [4.881, 8.611, 0.5], [7.427, 8.491, 8.764], [6.036, 6.931, 5.714], [0.153, 9.778, 9.481], [9.158, 4.667, 0.746], [5.17, 1.055, 9.633], [4.376, 0.452, 6.768]], "O": [[2.066, 4.072, 6.211], [8.267, 3.539, 2.346], [9.277, 0.496, 0.06], [5.345, 2.036, 2.963], [7.57, 6.416, 8.681], [3.673, 8.113, 2.03], [7.31, 0.828, 2.016], [9.454, 2.949, 10.069], [7.646, 5.72, 6.001], [1.656, 1.373, 3.156], [1.373, 5.538, 3.159], [10.383, 6.224, 6.773], [1.246, 8.752, 7.99], [5.04, 7.722, 4.118], [8.199, 1.734, 6.284], [10.006, 3.345, 7.394], [6.713, 8.561, 6.81], [1.455, 8.241, 2.862], [5.828, 0.476, 5.324], [2.751, 1.298, 6.038], [3.872, 9.001, 6.275], [2.963, 4.894, 0.507], [0.38, 1.581, 5.76], [10.078, 7.001, 4.376], [1.387, 9.68, 0.441], [5.71, 6.673, 0.965], [4.772, 2.677, 0.469], [4.493, 0.15, 0.944], [9.251, 8.961, 5.746], [0.551, 1.292, 8.827], [4.558, 4.42, 8.914], [9.02, 8.45, 10.02], [6.344, 8.788, 2.072], [9.959, 5.494, 9.433], [4.914, 6.506, 7.342], [4.55, 5.417, 5.226], [4.246, 9.93, 8.643], [7.156, 4.478, 0.22], [7.417, 7.05, 3.91], [0.63, 3.999, 1.078], [6.078, 5.115, 3.059], [3.838, 10.352, 3.555], [3.557, 1.991, 8.489], [1.507, 9.555, 5.058], [0.881, 6.889, 0.85], [4.858, 3.091, 6.233], [7.004, 1.863, 10.049], [5.476, 7.736, 9.199], [2.143, 7.041, 5.404], [6.617, 9.728, 10.136], [9.332, 8.554, 2.415], [6.17, 1.178, 7.694], [6.955, 3.441, 4.859], [2.309, 2.152, 0.51], [3.306, 3.531, 2.955], [7.486, 3.593, 7.867], [2.52, 6.178, 8.052], [9.739, 4.12, 4.795], [1.725, 3.714, 9.052], [7.633, 9.726, 4.151], [9.179, 5.9, 2.287], [8.561, 10.193, 8.058], [3.052, 7.776, 10.077]]}}, "run_times": ["melt and quench on the learned potential PET-MAD-S 1.6 (with VASP's single points, to correct its pressure), 6 runs (97 to 102 atoms): 4,498 to 11,721 s each on 4 vCPUs (AMD EPYC).", "r²SCAN+rVV10 relaxation in VASP, 6 runs (97 to 102 atoms): 195 to 548 s each on 16 vCPUs (AMD EPYC).", "r²SCAN response to a field in VASP, 4 runs (97 to 102 atoms): 680 to 2,172 s each on 16 vCPUs (AMD EPYC, Intel Xeon).", "r²SCAN+rVV10 force constants in VASP, 4 runs (97 to 102 atoms): 450 to 761 s each on 16 vCPUs (AMD EPYC, Intel Xeon).", "r²SCAN+rVV10 elastic constants in VASP, 6 runs (97 to 102 atoms): 684 to 2,254 s each on 16 vCPUs (AMD EPYC, Intel Xeon).", "HSE06 levels in VASP, 4 runs (97 to 102 atoms): 152 to 263 s each on 16 vCPUs (AMD EPYC, Intel Xeon).", "r²SCAN optical spectrum in VASP, 4 runs (97 to 102 atoms): 457 to 1,112 s each on 16 vCPUs (AMD EPYC)."]}